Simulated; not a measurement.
{"formula": "La2MgVO6", "space_group": "P2_1/c", "property": "refractive index and optical absorption", "method": {"name": "r²SCAN+U by independent particles, moved to HSE06's gap, without excitons, local fields, phonons or spin–orbit coupling", "program": "dft", "known_error": "We have no test on magnets, and in our tests on 54 other crystals with direct gaps over 1.2 eV, it missed the refractive index measured below the gap by 3% on average."}, "notes": ["The onsets share the error of HSE06's gap. In our tests on seven magnetic oxides of Ti or V, HSE06's gap was 0.9 to 2.2 eV wider than the measured one.", "The remaining notes are on the crystal's structure and ground state.", "r²SCAN+U can choose the wrong magnetic order, or give one to a crystal that really has none.", "A U can give moments to a compound with one d electron that really has none, as it does the metal SrVO₃, and VO₂, whose ions really pair."], "caution": "Some of these results are doubtful; see the notes after them.", "values": {"refractive_index_at_long_wavelengths": 2.12, "electronic_permittivity": 4.5, "refractive_index_at_589_nm": 2.17, "refractive_index_at_589_nm_by_polarisation": {"at 4° from b": 2.13, "at 11° from a": 2.15, "at 25° from c": 2.24}, "birefringence_at_long_wavelengths": 0.094, "birefringence_at_589_nm": 0.108, "abbe_number": 29, "onset_of_direct_absorption_at_1_per_μm_eV": 3.16, "onset_above_band_gap_eV": 0.36, "onset_of_direct_absorption_at_10_per_μm_eV": 4.67, "direct_absorption_at_589_nm_per_μm": 0, "efficiency_of_an_ideal_solar_cell_0.5_μm_thick_by_direct_absorption_percent": 1.5}, "structure": {"cell": {"a": 5.573, "b": 5.597, "c": 9.496, "beta": 125.87}, "sites": [["La", "4e", 0.2402, 0.0293, 0.7498], ["Mg", "2a", 0, 0, 0], ["V", "2d", 0.5, 0, 0.5], ["O", "4e", 0.1859, 0.214, 0.4606], ["O", "4e", 0.2448, 0.7242, 0.4586], ["O", "4e", 0.3351, 0.0117, 0.2626]], "relaxed_in": "r²SCAN+U (U = 1 eV on V)", "starting_structure": "a calculated one from the Alexandria database"}, "ground_state": {"method": "r²SCAN+U", "program": "dft", "energy_above_hull_meV_per_atom": 0, "magnetic_order": "antiferromagnetic"}, "notes_on_the_results": {"notes": ["Every transition is moved up by 1.60 eV, which makes the least direct gap 2.80 eV, as in HSE06. That is also its band gap, to within 0.02 eV.", "The transition across r²SCAN+U's least direct gap is forbidden or nearly so: its Kane energy 2|p|²/m is under 0.01 eV. No transition at that point up to 3.0 eV higher has a mean Kane energy of 1 eV.", "Direct absorption that is under 1 per μm, but can still matter in a thick piece, begins at the least direct gap of 2.80 eV.", "Some polarisation reaches 1 per μm at 3.01 eV, but from 3.23 to 3.70 eV none does, and only at 4.60 eV do they all. The first polarisation lies at 63° from a and the last at 43° from a, 83° apart. In between, the strongest absorption falls back to 0.00 per μm, at 4.21 eV.", "Up to 10 eV, the mean ε₂, smoothed by 0.1 eV, has peaks of 2.3 at 4.9 eV, 3.0 at 5.6 eV and 5.8 at 8.1 eV.", "Sunlight (AM1.5G) offers 3.2 mA/cm² above the band gap of 2.79 eV, of which a film 500 nm thick on a mirror, with no reflection at its front, absorbs 0.7. With only the radiative loss of a perfect absorber with that gap, a film's efficiency would be 1.5%. That is as uncertain as the absorption near the edge.", "The shift exceeds the gap that it corrects, so the strength of the absorption near the edge is uncertain. Where that absorption is strong, the index is uncertain too, even at long wavelengths. In a magnet one shift for all transitions is crude, and those within an ion's own shell, which colour many such crystals, are missing. r²SCAN+U misplaces the f levels of La, so the transitions from or to them are unreliable.", "A weaker band lies below the main absorption, and the onset at 1 per μm may be either's."]}, "run_times": {"this_property": ["HSE06 single point (40 atoms, 16 k-points, spin-polarised): 60 s on 32 vCPUs (AMD EPYC).", "r²SCAN+U single point with independent-particle optics (40 atoms, 96 k-points, 387 bands, k·p interpolation between the k-points, spin-polarised): 5.8 min on 16 vCPUs (AMD EPYC).", "r²SCAN+U single point with independent-particle optics (40 atoms, 96 k-points, 1 k-point for the optics, 166 empty bands, spin-polarised): 2.4 min on 16 vCPUs (AMD EPYC).", "Together these used 2.7 vCPU-hours."]}}